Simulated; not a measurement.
{"formula": "Ag5CuF6", "space_group": "P-1", "property": "magnetic ground state among collinear orders", "method": {"name": "r²SCAN", "program": "dft", "known_error": "On oxides and halides that come out as metals without a U in our tests, it told rightly whether a magnet has a net moment or is an antiferromagnet in 25 of 44, and gave moments to 32 of 38 that have no magnetic order. Its competing phases and elements may have used any of our builds. Put on one zero, their energies agreed within 0.13 meV per atom in nine of ten, but about one magnetic run in fifty ended in another state."}, "notes": ["The moments are spins alone, and a site's is that within a sphere whose radius is about 0.4 of its atom's shortest bond.", "A label such as F2 counts that element's sites, in the structure's order.", "Without a U, r²SCAN can turn an insulating oxide or halide with moments into a metal.", "r²SCAN can give a metal moments that are too large, or that the real one lacks, and can choose the wrong order."], "caution": "Some of these results are doubtful; see the notes after them.", "values": {"magnetic_order": "ferromagnetic", "kind_of_order_is_decided_in_this_method": false, "net_moment_μB_per_formula_unit": 0.93, "magnetisation_T": 0.065, "site_moments_μB": {"Cu": 0.74, "F2": 0.06, "F1": 0.05}, "spin_polarisation_at_fermi_level_percent": -26, "list_of_orders": [{"order": "spins opposed in all of the Cu–Cu pairs at 5.64 Å, half at 5.92 Å, none at 6.00 Å and all at 6.95 Å", "energy_meV_per_magnetic_atom": -0.5}, {"order": "parallel spins", "energy_meV_per_magnetic_atom": 0}, {"order": "spins opposed in all of the Cu–Cu pairs at 5.64 Å, half at 5.92 Å, all at 6.00 Å and all at 6.95 Å", "energy_meV_per_magnetic_atom": 0.0}, {"order": "spins opposed in all of the Cu–Cu pairs at 5.64 Å, half at 5.92 Å, all at 6.00 Å and none at 6.95 Å", "energy_meV_per_magnetic_atom": 0.1}]}, "structure": {"cell": {"a": 6, "b": 5.644, "c": 5.923, "alpha": 118.53, "beta": 97.28, "gamma": 101.66}, "sites": [["Ag", "1a", 0, 0, 0], ["Ag", "2i", -0.0199, 0.6302, 0.2591], ["Ag", "2i", 0.4083, 0.8273, 0.1516], ["Cu", "1h", 0.5, 0.5, 0.5], ["F", "2i", 0.3459, 0.3488, 0.1287], ["F", "2i", 0.2739, 0.6943, 0.6239], ["F", "2i", 0.2632, 0.13, 0.4951]], "relaxed_in": "r²SCAN", "starting_structure": "a calculated one from the Alexandria database"}, "ground_state": {"method": "r²SCAN", "program": "dft", "energy_above_hull_meV_per_atom": 70}, "notes_on_the_results": {"notes": ["By their coarse meshes of k-points, the list's energies can be several meV off.", "The polarisation is averaged over about 0.1 eV, and is negative since it favours the minority spin.", "The crystal's relaxation moved far from the starting structure.", "The magnetic order is undecided, since the lowest states are too close to rank with confidence. One of them has opposed spins and no net moment, and the values are for another.", "No state is clearly lower than this one, of those found from 22 collinear starts. The list's distances and energies, per Cu, are from rougher runs with fewer k-points, on the structure relaxed from parallel spins. With the full k-points, and relaxed only where that promised a gain, the best other state lies 0.4 meV per Cu lower. That is so slight that parallel spins are shown by convention. The list leaves out further states, from +0.2 up."]}}